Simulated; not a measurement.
{"formula": "Cu3(PF6)F6", "space_group": "Im-3m", "property": "altermagnetism and spin splitting", "method": {"name": "r²SCAN", "program": "dft", "known_error": "Its classing of a given order agreed with a second analysis for all 137 antiferromagnets in our tests, so it is as sure as the calculated order and structure."}, "notes": ["These values belong to the calculated collinear order, which may well not be the real one, and another order would have others.", "In the calculated order, spins are opposed in all of the Cu–Cu pairs at 3.76 Å and in none at 5.31 Å. The real crystal's pattern can be another.", "The remaining notes are on the crystal's structure and ground state.", "Without a U, r²SCAN can turn an insulating oxide or halide with moments into a metal.", "r²SCAN can give a metal moments that are too large, or that the real one lacks, and can choose the wrong order."], "structure": {"cell": {"a": 7.516}, "sites": [["Cu", "6b", 0, 0.5, 0.5], ["P", "2a", 0, 0, 0], ["F", "12d", 0.25, 0, 0.5], ["F", "12e", 0.214, 0, 0]], "relaxed_in": "r²SCAN", "starting_structure": "a calculated one from the Materials Project"}, "values": {"is_altermagnet": false, "largest_spin_moment_within_a_sphere_μB": 0.86}, "ground_state": {"method": "r²SCAN", "program": "dft", "energy_above_hull_meV_per_atom": 56, "magnetic_order": "antiferromagnetic"}, "notes_on_the_results": {"notes": ["It isn't an altermagnet, since a translation takes one spin's atoms to the other's, which makes the two spins' bands the same at every k-point. None of the orders that were searched is one.", "The remaining notes are on the crystal's structure and ground state.", "The ground state's Fermi level lies about 0.1 eV below a gap of about 1.2 eV, with 2 holes between them for every 32 atoms."]}}